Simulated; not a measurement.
{"series": "the Al 2p line of Al that is bonded to three O and one N at an interface, from that of the amorphous Al₂O₃ there, by the stack", "what_changes": "the stack, and the atom's own place and strain", "about": "These values are gathered from the members' own records, and the series may have further members that aren't given here. A pair of members is compared in the methods that have both. The methods disagree on it if two put it in opposite orders, each by more than any stated margin, and it's otherwise too close to tell if one is within that margin. Signs are counted likewise. A percentage is null where the mean size is within the margin. Agreement between methods doesn't show that they're right.", "quantities": [{"quantity": "its shift, in eV", "methods_and_checks": [{"for": ["Al131 in a stack of amorphous Al₂O₃ on amorphous Si₃N₄, 0.4 Å into the amorphous Al₂O₃ from interface 2", "Al168 in a stack of amorphous Al₂O₃ on amorphous Si₃N₄, 1.4 Å into the amorphous Al₂O₃ from interface 1"], "about": "XPS binding energies by ΔSCF in VASP 6.6.1, with plane waves to 420 eV and PAW potentials, in the screened hybrid HSE06, the meta-GGA r²SCAN and the GGA PBEsol, each self-consistent. A binding energy is the total energy with one core electron taken from one atom, less the ground state's, with the atoms held. The valence electrons relax about the hole. The hole is spherical and has no spin, and the other core electrons are frozen, so there are no multiplets, spin–orbit splittings, satellites or widths. The structures were relaxed beforehand in our DFT code's HSE06. The runs have the one k-point (¼, ¼, ¼). The electron leaves the cell, and the hole's periodic images are removed by this study's own solution of Komsa and Pasquarello's model, with the layers' calculated optical permittivities. That leaves a lone hole at its nearest interface, with the thick layer on each side going on for ever, and with any layer of under 8.5 Å between them as it is. No layer has free carriers. Each binding energy is calculated as a difference from the same line in a gas, and put on an absolute scale by the measured Al 2p at 79.33 eV in Al(C₅H₇O₂)₃ (as given in Schaaf, Lawrence Berkeley Laboratory preprint LBL-4176, 1975, on an old scale that is probably about 0.2 eV low). A shift uses no measured value. The valence edge of amorphous Si₃N₄ is its bulk's, at the layer's middle in the clean stack, in each functional's own bands, and a crystal's includes spin–orbit coupling. Its distance from this cell's last filled level is our DFT code's, with r²SCAN's for PBEsol. A measurement from the Fermi level is higher by that level's height over the edge. Against measurements, this study's HSE06 values (r²SCAN's at metals) were off on average by 0.32 eV (28.4%) in 55 shifts of atoms at interfaces or defects (with the right sign in 50 of the 51 of 0.3 eV or more), 0.33 eV (12.1%) in 16 shifts between layers (with the right sign in 16 of the 16 of 0.3 eV or more) and 0.42 eV (42% of a typical shift of 1 eV) in 38 lines counted from another element's or from a metal's Fermi level. Our marks are 25% with nine right signs in ten for each of the first two groups, and 0.5 eV for the third. By those, the first misses. Without GeO₂'s values, whose miss led us to change Ge's PAW file, the first group was 0.29 eV (26.6%) off, and the first misses. 49 more measured values have no calculated one. A measured peak's assignment to a bonding is itself often inferred, and some were measured on another shell, as Ga's and Ge's 3d. As a test of the frozen core, HSE06's shifts between gas molecules were set against all-electron ΔSCF in PySCF: Al 2p was, on average over 2 shifts, 0.15 eV (12%) off. Each value is one atom's, in one small model, and atoms of one bonding differ by a few tenths of an eV in a glass. The core is frozen but for the hole."}, {"for": ["Al158 in a stack of amorphous Al₂O₃ between TaN(001) electrodes, 2.0 Å into the amorphous Al₂O₃ from the electrode's outer plane at interface 2", "Al216 in a stack of amorphous Al₂O₃ between TaN(001) electrodes, 2.4 Å into the amorphous Al₂O₃ from the electrode's outer plane at interface 1", "Al227 in a stack of amorphous Al₂O₃ between TiN(001) electrodes, 2.1 Å into the amorphous Al₂O₃ from the electrode's outer plane at interface 2"], "about": "XPS binding energies by ΔSCF in VASP 6.6.1, with plane waves to 420 eV and PAW potentials, in the meta-GGA r²SCAN, the meta-GGA LAK and the GGA PBEsol, each self-consistent. A binding energy is the total energy with one core electron taken from one atom, less the ground state's, with the atoms held. The valence electrons relax about the hole. The hole is spherical and has no spin, and the other core electrons are frozen, so there are no multiplets, spin–orbit splittings, satellites or widths. The structures were relaxed beforehand in our DFT code's r²SCAN. The runs have the one k-point (¼, ¼, 0), 0.2 eV of Gaussian smearing and no spin. The electron goes to the Fermi level, so the cell stays neutral. The hole's periodic images are removed by this study's own model of a Gaussian charge between grounded plates, with the oxide's calculated optical permittivity. The metal's electrons screen the hole, partly on its own atom, whose gain is counted in the bands within about 1 eV of the Fermi level. Holes are made only in the metal and within about 5.5 Å of it, since in so small a cell a further one and its images can pull the oxide's conduction band down to the Fermi level. Each binding energy is calculated as a difference from the same line in a gas, and put on an absolute scale by the measured Al 2p at 79.33 eV in Al(C₅H₇O₂)₃ (as given in Schaaf, Lawrence Berkeley Laboratory preprint LBL-4176, 1975, on an old scale that is probably about 0.2 eV low). A shift uses no measured value. Against measurements, this study's HSE06 values (r²SCAN's at metals) were off on average by 0.32 eV (28.4%) in 55 shifts of atoms at interfaces or defects (with the right sign in 50 of the 51 of 0.3 eV or more), 0.33 eV (12.1%) in 16 shifts between layers (with the right sign in 16 of the 16 of 0.3 eV or more) and 0.42 eV (42% of a typical shift of 1 eV) in 38 lines counted from another element's or from a metal's Fermi level. Our marks are 25% with nine right signs in ten for each of the first two groups, and 0.5 eV for the third. By those, the first misses. Without GeO₂'s values, whose miss led us to change Ge's PAW file, the first group was 0.29 eV (26.6%) off, and the first misses. 49 more measured values have no calculated one. A measured peak's assignment to a bonding is itself often inferred, and some were measured on another shell, as Ga's and Ge's 3d. As a test of the frozen core, HSE06's shifts between gas molecules were set against all-electron ΔSCF in PySCF: Al 2p was, on average over 2 shifts, 0.15 eV (12%) off. Each value is one atom's, in one small model, and atoms of one bonding differ by a few tenths of an eV in a glass. The core is frozen but for the hole."}, {"for": ["Al280 in a stack of Al₂O₃ on GaN(0001), 0.9 Å into the amorphous Al₂O₃ from interface 2"], "about": "XPS binding energies by ΔSCF in VASP 6.6.1, with plane waves to 420 eV and PAW potentials, in the screened hybrid HSE06, the meta-GGA r²SCAN and the GGA PBEsol, each self-consistent. A binding energy is the total energy with one core electron taken from one atom, less the ground state's, with the atoms held. The valence electrons relax about the hole. The hole is spherical and has no spin, and the other core electrons are frozen, so there are no multiplets, spin–orbit splittings, satellites or widths. The structures were relaxed beforehand in our DFT code's HSE06. The runs have the one k-point (¼, ¼, ¼). The electron leaves the cell, and the hole's periodic images are removed by this study's own solution of Komsa and Pasquarello's model, with the layers' calculated optical permittivities. That leaves a lone hole at its nearest interface, with the thick layer on each side going on for ever, and with any layer of under 8.5 Å between them as it is. No layer has free carriers. Each binding energy is calculated as a difference from the same line in a gas, and put on an absolute scale by the measured Al 2p at 79.33 eV in Al(C₅H₇O₂)₃ (as given in Schaaf, Lawrence Berkeley Laboratory preprint LBL-4176, 1975, on an old scale that is probably about 0.2 eV low). A shift uses no measured value. The valence edge of GaN is its bulk's, at the layer's middle in the clean stack, in each functional's own bands, and a crystal's includes spin–orbit coupling. Its distance from this cell's last filled level is our DFT code's, with r²SCAN's for PBEsol. A measurement from the Fermi level is higher by that level's height over the edge. Against measurements, this study's HSE06 values (r²SCAN's at metals) were off on average by 0.32 eV (28.4%) in 55 shifts of atoms at interfaces or defects (with the right sign in 50 of the 51 of 0.3 eV or more), 0.33 eV (12.1%) in 16 shifts between layers (with the right sign in 16 of the 16 of 0.3 eV or more) and 0.42 eV (42% of a typical shift of 1 eV) in 38 lines counted from another element's or from a metal's Fermi level. Our marks are 25% with nine right signs in ten for each of the first two groups, and 0.5 eV for the third. By those, the first misses. Without GeO₂'s values, whose miss led us to change Ge's PAW file, the first group was 0.29 eV (26.6%) off, and the first misses. 49 more measured values have no calculated one. A measured peak's assignment to a bonding is itself often inferred, and some were measured on another shell, as Ga's and Ge's 3d. As a test of the frozen core, HSE06's shifts between gas molecules were set against all-electron ΔSCF in PySCF: Al 2p was, on average over 2 shifts, 0.15 eV (12%) off. Each value is one atom's, in one small model, and atoms of one bonding differ by a few tenths of an eV in a glass. The core is frozen but for the hole."}], "members": [{"member": "Al131 in a stack of amorphous Al₂O₃ on amorphous Si₃N₄, 0.4 Å into the amorphous Al₂O₃ from interface 2", "note": "Its offsets depend much on the model, and shouldn't be taken for a real stack's. It puts Al₂O₃'s conduction edge over 1 eV under Si₃N₄'s, where this study's stacks of each on Si imply about 0.3 eV."}, {"member": "Al158 in a stack of amorphous Al₂O₃ between TaN(001) electrodes, 2.0 Å into the amorphous Al₂O₃ from the electrode's outer plane at interface 2", "note": "At a gate the oxide's mean line has the screening of up to three holes, which the metal screens unevenly, so it's uncertain by a few tenths of an eV."}, {"member": "Al168 in a stack of amorphous Al₂O₃ on amorphous Si₃N₄, 1.4 Å into the amorphous Al₂O₃ from interface 1", "note": "Its offsets depend much on the model, and shouldn't be taken for a real stack's. It puts Al₂O₃'s conduction edge over 1 eV under Si₃N₄'s, where this study's stacks of each on Si imply about 0.3 eV."}, {"member": "Al216 in a stack of amorphous Al₂O₃ between TaN(001) electrodes, 2.4 Å into the amorphous Al₂O₃ from the electrode's outer plane at interface 1", "note": "At a gate the oxide's mean line has the screening of up to three holes, which the metal screens unevenly, so it's uncertain by a few tenths of an eV.", "r²SCAN": -1.2, "LAK": -1.25, "PBEsol": -1.04}, {"member": "Al227 in a stack of amorphous Al₂O₃ between TiN(001) electrodes, 2.1 Å into the amorphous Al₂O₃ from the electrode's outer plane at interface 2", "note": "In r²SCAN this glass's bands lie about 0.6 eV lower in its middle than near its faces, which a charged defect feels. At a gate the oxide's mean line has the screening of up to three holes, which the metal screens unevenly, so it's uncertain by a few tenths of an eV.", "r²SCAN": -1.05, "LAK": -1.08, "PBEsol": -0.9}, {"member": "Al280 in a stack of Al₂O₃ on GaN(0001), 0.9 Å into the amorphous Al₂O₃ from interface 2", "note": "The disorder of so small a cell leaves a built-in field of about 0.9 V/nm in the film, in HSE06, which shifts its levels with depth. The Al₂O₃ has partly ordered, following the crystal, with its O in five planes, so it is no true glass, though its band edges are taken as the glass's.", "HSE06": -0.22, "r²SCAN": -0.22, "PBEsol": -0.2}]}]}